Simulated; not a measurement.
{"formula": "Ca3Ga2P4", "space_group": "C2/c", "property": "point defect", "of": {"defect": "P vacancy", "site": ["P", "8f", 0.1539, 0.088, 0.9382]}, "method": {"name": "r²SCAN supercell at one k-point, searched from several starting structures in PBEsol, corrected for its size, and set against HSE06's band edges", "program": "VASP 6.6.1, with our DFT code for the band edges and the permittivity, and pydefect 0.10.1 for the correction", "known_error": "Seven anion vacancies' levels were 0.6 eV from measured ones on average; formation energies were 0.5 eV off for Schottky and Frenkel pairs, nearly all in halides, and a like calculation of neutral oxygen vacancies was 0.8 eV off."}, "notes": ["The remaining notes are on the crystal's structure and ground state.", "The gap in r²SCAN is typically 20 to 30% too narrow, by our tests."], "caution": "Some of these results are doubtful; see the notes after them.", "values": {"host_band_gap_eV": 1.69, "stable_charges": [1, 0, -1, -3], "further_charges_may_be_stable": true, "transition_levels": [{"charges": "+1/0", "above_valence_band_eV": 0.73, "below_conduction_band_eV": 0.95}, {"charges": "0/-1", "above_valence_band_eV": 0.85, "below_conduction_band_eV": 0.83}, {"charges": "-1/-3", "above_valence_band_eV": 1.61, "below_conduction_band_eV": 0.07}], "formation_energy_with_fermi_level_at_valence_band_top_eV": {"+3": 1.49, "+2": 1.33, "+1": 1.14, "0": 1.87, "-1": 2.72, "-2": 4.53, "-3": 5.95}, "formation_energy_with_fermi_level_in_mid_gap_eV": 1.87, "growth_for_these_energies": {"favours_the_defect": "most", "chemical_potentials_from_elements_at_0_K_eV": {"P": -0.77}, "in_equilibrium_with": ["solid Ca₃GaP₃ (structure by analogy)", "solid CaGa₂P₂ from the Materials Project"]}, "opposite_growth": {"chemical_potentials_from_elements_at_0_K_eV": {"P": -0.59}, "in_equilibrium_with": ["solid GaP from the Materials Project", "solid Ca₅Ga₂P₆ (structure by analogy)"], "adds_to_formation_energy_eV": 0.18}, "unpaired_electrons": {"+1": 0, "0": 1, "-1": 0, "-3": 0}, "capture_of_a_carrier": {"charge_before": -1, "captures": "hole", "zero_phonon_line_eV": 0.85, "relaxation_energy_eV": 0.32, "mean_phonon_energy_meV": 28, "huang_rhys_factor": 11.3, "classical_barrier_to_nonradiative_capture_eV": 0.22, "emission_peak_if_radiative_eV": 0.53, "emission_width_at_300_K_eV": 0.32}}, "structure": {"cell": {"a": 12.619, "b": 9.851, "c": 6.454, "beta": 91.02}, "sites": [["Ca", "4e", 0, 0.1004, 0.25], ["Ca", "8f", 0.1215, 0.3728, 0.9759], ["Ga", "8f", 0.2026, 0.1213, 0.5918], ["P", "8f", 0.1141, 0.3279, 0.4785], ["P", "8f", 0.1539, 0.088, 0.9382]], "relaxed_in": "r²SCAN", "starting_structure": "a calculated one from the Materials Project"}, "ground_state": {"method": "r²SCAN", "program": "our DFT code", "energy_above_hull_meV_per_atom": 0, "magnetic_order": "none"}, "notes_on_the_results": {"notes": ["Charges from +3 to −3 were calculated, in a supercell of 54 atoms whose images lie 9.9 Å apart. There, at one mean-value k-point, away from Γ, VASP relaxed 18 defect structures with PBEsol, and then, with r²SCAN, the best at each charge that the defect held. A relaxation stops, often at its first step in the second functional, once it is predicted to gain under 4 meV more in the first or 8 meV in the second, and that gain is counted. One that runs out of steps may have up to 50 meV left. The size correction (after Kumagai and Oba) uses a static permittivity of 15 to 24 by axis. Of two sites it is on the one that is lowest at a charge of +3, by 0.12 eV in PBEsol. Its other charges were started only there, and on another site its levels may differ.", "Aligned by the mean electrostatic potential, HSE06's valence-band top lies 0.22 eV below r²SCAN's, and its conduction-band bottom 0.15 eV above r²SCAN's, whose gap is 1.31 eV with the supercell's settings. Unless it is said below, a deep level stays put while those edges move, so its depth changes by that edge's shift.", "The level (−1/−3) takes more than one electron at once (negative U), and there the charge −2 lies 0.19 eV higher.", "At a charge of +1, its 2 nearest Ga (at first 2.36 Å away) move about 0.35 Å inwards, and its 2 nearest Ca (at first 2.83 Å away) move about 0.1 Å outwards. At a charge of 0, with one unpaired electron and 45% of the atoms' spin on two Ga, its 2 nearest Ga (at first 2.36 Å away) move about 0.3 Å inwards, and its 2 nearest Ca (at first 2.83 Å away) move by under 0.05 Å on average. At a charge of −1, its 2 nearest Ga (at first 2.36 Å away) move about 0.3 Å inwards, and its 2 nearest Ca (at first 2.83 Å away) move about 0.05 Å inwards. At a charge of −3, one Ga atom nearby moves 1.4 Å towards the site, and then has 1 P at 2.50 Å, 1 Ga at 2.59 Å and 3 Ca at 2.96 to 3.02 Å.", "At a charge of +3 it or the atoms near it can rearrange, but the best such structure that was found misses being stable by 0.36 eV where it comes nearest: its 2 nearest Ga (at first 2.36 Å away) move about 0.45 Å outwards, and its 2 nearest Ca (at first 2.83 Å away) move about 0.1 Å outwards.", "At a charge of −1 the defect can capture a hole from the valence-band top, which frees 0.85 eV. The atoms then move, by 2.2 amu^½ Å in mass-weighted distance, and give 0.32 eV to phonons, so the emission peaks at 0.53 eV. Of that relaxation, 0.09 eV is the correction for the cell's size, mostly for the ions' polarisation beyond it. The motion and its forces are only those within the cell. By the forces that set off that motion, the phonons' mean energy is 28 meV, and so the Huang–Rhys factor is 11. That makes the band 0.22 eV wide at half its height in the cold, and 0.32 eV at 300 K. The two states' parabolas cross 0.22 eV up, which is the classical barrier to capture without light. Any error in HSE06's gap passes into these energies. Stiff modes rule the phonons' mean energy, so the Huang–Rhys factor is a lower bound. In our tests in GaN, this method's emission peaks were 0.15 to 0.9 eV too low.", "That near the conduction-band bottom, and at so high a charge, (−1/−3) may not lie in the gap at all, given the error of the correction for the cell's size.", "With the Fermi level at the conduction-band bottom, Ga on P's site and a distant vacancy of Ga together cost 1.2 eV less, so there this vacancy may turn into such a pair.", "The level (−1/−3) lies inside r²SCAN's own conduction band, and would leave the gap if it moved with that edge to HSE06's. The charge 0 is stable by only 0.06 eV, which is within this method's error, so it may not be stable at all. Only the nearest neighbours are listed, so longer bonds may be left out."]}, "run_times": {"this_property": ["Our DFT code, r²SCAN single point (18 atoms, 24 k-points): 9 s on 4 vCPUs (AMD EPYC).", "Our DFT code, HSE06 single point with band energies (18 atoms, 50 k-points, bands at 3 k-points): 3.1 min on 32 vCPUs (AMD EPYC).", "Our DFT code, r²SCAN single point with band energies (18 atoms, 50 k-points, bands at 4 k-points): 15 s on 4 vCPUs (AMD EPYC).", "Our DFT code, r²SCAN DFPT Γ-point phonons, permittivity and Born charges with their ground state (18 atoms, 72 k-points, further k-points of its own for the field's response): 3.2 min on 16 vCPUs (AMD EPYC).", "pydefect, finite-size charge corrections, 22 runs: 2 to 3 s each on 4 vCPUs, summing to 46 s.", "Its runs, timed or not, include those on the perfect crystal, and any on an element, but not those behind its hull of competing phases."]}}